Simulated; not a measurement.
{"formula": "Na2LaIrH8", "space_group": "P-3m1", "property": "relaxed structure and formation energy", "method": {"name": "r²SCAN", "program": "dft", "known_error": "On compounds other than oxides and halides in our tests, it missed measured formation enthalpies by 0.06 eV per atom and volumes by 1.6% on average. Its competing phases and elements may have used any of our builds. Put on one zero, their energies agreed within 0.13 meV per atom in nine of ten, but about one magnetic run in fifty ended in another state."}, "notes": ["A learned potential took the relaxation's first steps, and DFT finished it. No distortion of lower symmetry was looked for, except any that an order of spins or orbitals brings, so the crystal may be unstable against one.", "The values with spin–orbit coupling rest on a further run, with no atom moved. All the others leave it out.", "The hull is built from a list of measured and predicted phases of these elements, in the same method. Most of those were relaxed by a learned potential and then loosely by DFT, which in a few left the potential's cell as it was.", "In our tests the cohesive energies of 22 transition metals missed by 0.4 eV per atom on average, and a compound carries its elements' errors in proportion.", "The formation energy leaves out zero-point energy, which matters with so much hydrogen.", "A label such as H1 counts that element's sites, in the structure's order.", "The formation energy is relative to bcc Na, double hcp La, fcc Ir and H₂ molecules.", "Our list of phases has no other structure of this formula, so none was compared.", "The gap in r²SCAN is typically 20 to 30% too narrow, by our tests."], "values": {"formation_energy_eV_per_atom": -0.493, "energy_above_hull_meV_per_atom": 54, "cohesive_energy_eV_per_atom": 3.15, "band_gap_eV": 2.45, "gap_is_direct": false, "least_direct_gap_eV": 2.64, "density_g_per_cm3": 4.89, "volume_Å3_per_atom": 10.9, "magnetic_order": "none", "formation_energy_with_spin_orbit_eV_per_atom": -0.493, "band_gap_with_spin_orbit_eV": 2.47, "least_direct_gap_with_spin_orbit_eV": 2.58, "dimensions_of_bonding": 3, "is_polar": false, "nearest_neighbours_Å": {"Ir–H": 1.67, "Na–H": 2.24, "La–H": 2.56}, "neighbours": {"Na": "10 H (1 at 2.24, 3 at 2.36 and 6 at 2.43 Å)", "La": "12 H (6 at 2.56 and 6 at 2.80 Å)", "Ir": "6 H at 1.67 Å [IrH₆ octahedron, angles 87 to 93°]", "H1": "1 Na at 2.24 Å and 3 La at 2.80 Å", "H2": "1 Ir at 1.67 Å, 3 Na (1 at 2.36 and 2 at 2.43 Å) and 1 La at 2.56 Å"}, "shortest_distances_of_other_pairs_Å": {"Na–Ir": 2.92, "La–Ir": 3.21, "Na–Na": 3.25, "Na–La": 3.68}, "lowest_mixture_of_other_formulas": [{"formula": "Na3IrH6", "space_group": "Pnma", "share_of_atoms": 0.556, "formation_energy_eV_per_atom": -0.468, "structure_is_from": "the Materials Project"}, {"formula": "LaIrH6", "space_group": "R-3m", "share_of_atoms": 0.222, "formation_energy_eV_per_atom": -0.611, "structure_is_from": "Alexandria"}, {"formula": "LaH3", "space_group": "P6_3cm", "share_of_atoms": 0.222, "formation_energy_eV_per_atom": -0.683, "structure_is_by_analogy": true}], "energy_above_that_mixture_meV_per_atom": 54}, "structure": {"cell": {"a": 4.851, "c": 6.417}, "sites": [["Na", "2d", "1/3", "2/3", 0.3716], ["La", "1a", 0, 0, 0], ["Ir", "1b", 0, 0, 0.5], ["H", "2d", "1/3", "2/3", 0.0231], ["H", "6i", 0.1575, 0.8425, 0.6576]], "relaxed_in": "r²SCAN", "before_relaxation": {"source": "a calculated one from the Alexandria database", "space_group": "P-3m1", "cell": {"a": 4.843, "c": 6.384}, "sites": [["Na", "2d", "1/3", "2/3", 0.3657], ["La", "1a", 0, 0, 0], ["Ir", "1b", 0, 0, 0.5], ["H", "2d", "1/3", "2/3", 0.0157], ["H", "6i", 0.1591, 0.8409, 0.6605]]}}, "notes_on_the_results": {"notes": ["Through its 10 H, Na shares faces with 3 Na, 3 La and 3 Ir, and corners with 6 Na and 3 La. Through its 12 H, La shares faces with 6 Na and 2 Ir, edges with 6 La, and corners with 6 Na. Through its 6 H, Ir shares faces with 6 Na and 2 La.", "No moments survive from a start with parallel spins.", "The band gap is indirect, from A to M. The least direct gap lies at A."]}, "run_times": {"relaxation_and_ground_state": ["The learned potential PET-MAD, first guess at the structure, which DFT may not use (12 atoms): 16 s on 4 vCPUs (Intel Xeon).", "r²SCAN single point, 3 runs (12 atoms): from 7 s (48 k-points) to 9 s (384 k-points) on 4 vCPUs (Intel Xeon), summing to 24 s.", "r²SCAN relaxation (12 atoms, 100 k-points, 7 steps): 13 s on 4 vCPUs (Intel Xeon).", "r²SCAN single point with band energies, 2 runs (12 atoms, 100 k-points): 9 s (bands at 29 k-points) and 16 s (bands at 84 k-points) on 4 vCPUs (Intel Xeon).", "r²SCAN+SOC single point with band energies (12 atoms, 48 k-points, bands at 8 k-points): 12 s on 4 vCPUs (Intel Xeon).", "Together these used 6.0 vCPU-minutes."]}}